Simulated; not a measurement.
{"formula": "Ba2Bi2CuZnF14", "space_group": "C2/c", "property": "band gap", "method": {"name": "HSE06, without phonons or spin–orbit coupling, but for the values that name the coupling", "program": "dft", "known_error": "In our tests on 44 magnetic insulators of 3d metals, HSE06 missed the measured gap, mostly an edge of absorption, by 0.7 eV on average, and was usually too wide."}, "notes": ["The least direct gap is taken within one spin.", "Excitations within a partly filled d shell can absorb light far below this gap.", "That is with the moments along c, and is only an estimate, since a magnet's band edges may be other states in the two methods.", "Coordinates of k are in the reciprocal axes of the conventional cell.", "The remaining notes are on the crystal's structure and ground state.", "r²SCAN can choose the wrong magnetic order, or give one to a crystal that really has none."], "caution": "The crystal's structure or ground state is in some doubt; see the notes after the results.", "structure": {"cell": {"a": 14.426, "b": 5.127, "c": 16.508, "beta": 88.77}, "sites": [["Ba", "8f", 0.1817, 0.4144, 0.1319], ["Bi", "8f", 0.1077, 0.4535, 0.3797], ["Cu", "4a", 0, 0, 0], ["Zn", "4e", 0, 0.942, 0.25], ["F", "8f", 0.0185, 0.3353, 0.672], ["F", "8f", 0.0304, 0.1427, 0.1024], ["F", "8f", 0.0731, 0.3112, 0.5166], ["F", "8f", 0.1032, 0.173, 0.263], ["F", "8f", 0.1414, 0.1776, 0.941], ["F", "8f", 0.1777, 0.3324, 0.7799], ["F", "8f", 0.2431, 0.1111, 0.5984]], "relaxed_in": "r²SCAN", "starting_structure": "a calculated one from the Materials Project"}, "values": {"band_gap_eV": 4.82, "gap_type": "indirect", "valence_top_at": "zone-boundary point k = (0.5, 0.5, 0)", "conduction_bottom_at": "zone-boundary point k = (1, 0, 0)", "least_direct_gap_eV": 4.87, "least_direct_gap_at": "zone-boundary point k = (0.5, 0.5, 0)", "band_gap_with_spin_orbit_eV": 4.81, "sizes_of_the_largest_moments_within_atomic_spheres_μB": {"Cu": 0.82}}, "ground_state": {"method": "r²SCAN", "program": "dft", "energy_above_hull_meV_per_atom": 52, "band_gap_eV": 1.91, "band_gap_with_spin_orbit_eV": 1.9, "magnetic_order": "ferromagnetic", "kind_of_order_is_decided_in_this_method": false}, "notes_on_the_results": {"notes": ["Both edges belong to the minority spin.", "The gap with spin–orbit coupling is HSE06's, less the 0.01 eV that the coupling takes from the gap in r²SCAN on this structure.", "The remaining notes are on the crystal's structure and ground state.", "The magnetic order is undecided, since the lowest states are too close to rank with confidence."]}, "run_times": {"this_property": ["HSE06 single point with band energies (40 atoms, 15 k-points, bands at 5 k-points, spin-polarised): 80 s on 32 vCPUs (AMD EPYC)."]}}